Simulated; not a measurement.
{"property": "migration barrier of a dopant or an impurity", "host": "Sc2O3", "host_structure": "bixbyite", "guest": "N", "defect": "interstitial N", "charge": 3, "unpaired_electrons": 0, "choice_of_charge": "A rough first look in r²SCAN tried the charges +3, +1, −1 and −3. This one was taken as the lowest of those over part of the gap. It needn't be the stable one at a given Fermi level.", "definition": "The highest point of the lowest path that was found on which the guest can travel without end in at least one direction, counted from the defect's lowest form (a form is a relaxed local minimum), at a fixed charge and spin. As for diffusion in equilibrium, the path needn't pass through that form, though a guest that starts there has to get out of it first. The guest may take a host atom's site while that atom stays beside it (within 3.3 Å for the lowest form, unless the path has a lower one, and about 4.7 Å on the way, or 0.3 Å more in the larger cell). It leaves out the energy to form the defect, and any trapping at others.", "method": "Plane-wave PAW DFT in our DFT code, on the host's r²SCAN lattice, with the supercell fixed and all atoms free. Forms were relaxed from many starts and joined by climbing-image elastic bands, in r²SCAN at 420 eV, in 80 sites with one mean-value k-point. The search then went on from its low forms and hops in 320 sites with the Γ point. In all it took 138 relaxations and 95 bands in r²SCAN. r²SCAN's barrier is from single points on the deciding structures, at 520 eV with one mean-value k-point. HSE06's adds to each of those the change from r²SCAN to HSE06 in the 80-site cell, where both relaxed the forms and the bands. HSE06 had no search of its own. The barrier has no spin polarisation. Single points at 420 eV, with the searches' k-points, then tested the lowest form and the highest saddle against r²SCAN's triplet and, if that lay under 2.5 eV above, against a start with opposite spins. Warnings about magnetism can come from those. A charged cell has a uniform background, and no correction, which would nearly cancel in a barrier. There is no zero-point, thermal, spin–orbit or added dispersion term.", "known_errors": "Against measured barriers of interstitials, r²SCAN missed 13 in covalent semiconductors, mostly silicon, by 0.11 eV on average (at worst 0.75 too low); 5 of H, Li and He in TiO₂, SnO₂ and In₂O₃ by 0.42 eV on average (at worst 1.15 too low); and 10 loosely measured ones, most in nitrides, by 0.43 eV on average (at worst 1.15 too low). HSE06 did about as well. None was of a halogen or in HfO₂, ZrO₂ or Al₂O₃, and a measured barrier can include trapping or be along a harder direction. The search can miss a lower form or path. A second one, with other random starts and twice the effort, moved 3 of 97 barriers by over 0.1 eV. VASP, on the same structures, came within 0.02 eV of 18 r²SCAN barriers of closed-shell defects in hosts with a gap, on average, and 0.11 at worst.", "migration_barrier_eV": {"r2SCAN": 0.61, "HSE06": 0.65}, "r2SCAN_barrier_is_for_travel": "in all three dimensions", "directions": {"about": "These are r²SCAN's as relaxed, and those by extent count from form A. Directions and planes are in the conventional cell, and stand for their equivalents, which together may span more dimensions than one path does. All but the lowest had a lighter search, and so are upper bounds.", "r2SCAN_barriers_by_extent_of_travel_eV": {"in all three dimensions": 0.61}}, "path": {"about": "Structures and energies here are r²SCAN's as relaxed, before the final single points, and energies count from form A. A letter stands for all of a form's copies by symmetry, and a hop may be taken either way. Up to five of the lowest forms are listed, with those on the path. Other atoms than those named may lie well off their sites.", "forms": {"A": {"r2SCAN_energy_eV": 0.0, "is": "N between the sites. Nearest to the guest are 2 O at 1.28 Å."}, "B": {"r2SCAN_energy_eV": 0.11, "is": "N between the sites. Nearest to the guest are 2 O at 1.26 to 1.27 Å."}, "C": {"r2SCAN_energy_eV": 0.14, "is": "N 0.9 Å from a site of Sc, with a displaced Sc atom 2.2 Å from it. Nearest to the guest are 2 O at 1.26 Å."}, "D": {"r2SCAN_energy_eV": 0.16, "is": "N between the sites. Nearest to the guest are 2 O at 1.27 Å."}, "E": {"r2SCAN_energy_eV": 0.16, "is": "N between the sites. Nearest to the guest are 3 O at 1.40 to 1.42 Å."}, "F": {"r2SCAN_energy_eV": 0.32, "is": "N between the sites. Nearest to the guest are 3 O at 1.38 to 1.44 Å."}}, "hops": [{"hop": 1, "between": ["A", "B"], "largest_moves": "N by 0.8 Å", "r2SCAN_energies_along_it_eV": [0.0, 0.08, 0.21, 0.15, 0.11]}, {"hop": 2, "between": ["B", "F"], "largest_moves": "O by 1.0 Å and N by 0.6 Å", "r2SCAN_energies_along_it_eV": [0.11, 0.21, 0.27, 0.61, 0.32]}, {"hop": 3, "between": ["F", "F"], "largest_moves": "N by 1.7 Å", "r2SCAN_energies_along_it_eV": [0.32, 0.39, 0.44, 0.61, 0.61, 0.4, 0.4, 0.32], "is_the_highest": true}], "a_sequence_of_hops_that_repeats": [1, 2, 3, 2, 1], "at_the_highest_saddle": "Nearest to the guest are 2 O at 1.37 to 1.38 Å and 1 O at 1.71 Å."}, "r2SCAN_as_relaxed_by_sites_in_the_supercell_eV": {"80": 0.64, "320": 0.61, "80, for the larger cell's form and saddle": 0.6}, "structures": {"about": "The cells are the host's r²SCAN ones. The atoms are those within 4.5 Å of the guest, in Å from it, as r²SCAN relaxed them. The saddle needn't lie beside the lowest form.", "space_group": "Ia-3 (206)", "conventional_cell_ang": [[9.835, 0.0, 0.0], [0.0, 9.835, 0.0], [0.0, 0.0, 9.835]], "supercell_ang": [[-9.835, 9.835, 9.835], [9.835, -9.835, 9.835], [9.835, 9.835, -9.835]], "lowest_form": ["N 0.00 0.00 0.00", "O 0.74 -0.73 -0.76", "O -0.73 -0.73 0.76", "O 1.46 1.50 1.25", "O -1.46 1.50 -1.25", "Sc 0.00 2.62 0.00", "Sc 0.00 -2.70 0.00", "O 1.31 1.86 -1.49", "O -1.31 1.86 1.49", "Sc -0.05 0.70 -2.65", "Sc 0.04 0.70 2.65", "Sc -2.65 0.69 0.28", "Sc 2.65 0.69 -0.29", "O 1.29 -3.02 1.54", "O -1.29 -3.02 -1.55", "O 1.28 -0.81 3.37", "O -1.28 -0.81 -3.37", "O 3.55 -0.39 1.19", "O -3.55 -0.39 -1.19", "O -3.51 -0.82 1.47", "O 3.51 -0.82 -1.48", "O 1.44 -3.42 -1.21", "O -1.44 -3.42 1.21", "Sc -2.20 -2.01 2.57", "Sc 2.20 -2.01 -2.57", "O -1.39 -0.42 3.67", "O 1.39 -0.42 -3.67", "Sc 2.82 -1.92 2.47", "Sc -2.82 -1.92 -2.48", "O 0.94 4.14 1.07", "O -0.94 4.14 -1.07", "O 0.97 1.87 3.92", "O -0.97 1.87 -3.92"], "highest_saddle": ["N 0.00 0.00 0.00", "O -0.22 1.34 -0.19", "O 1.35 -0.23 -0.16", "O -0.25 -0.23 1.67", "Sc 1.31 1.37 1.42", "Sc -1.92 -1.50 0.88", "Sc 0.82 -1.94 -1.55", "O 0.00 -0.37 -2.61", "Sc -1.62 0.88 -1.93", "O -0.40 -2.64 0.05", "O -2.68 0.07 -0.36", "O 2.29 2.41 0.02", "O 2.42 0.00 2.34", "O -0.07 2.39 2.41", "Sc 3.06 -1.57 1.05", "Sc 1.00 3.11 -1.55", "Sc -1.60 1.04 3.08", "O 2.29 -2.91 -0.33", "O -0.38 2.34 -2.87", "O -2.99 -0.31 2.33", "Sc 1.01 -1.18 3.51", "Sc 3.53 1.12 -1.20", "Sc -1.28 3.62 1.14", "O 2.33 1.92 -2.67", "O 1.86 -2.68 2.38", "O -3.07 -2.64 -0.44", "O -0.50 -3.04 -2.66", "O -2.72 -0.44 -3.03", "O -2.73 2.39 1.91", "Sc 0.92 0.96 -3.97", "Sc 0.91 -3.98 0.97", "Sc -4.04 0.98 0.96", "O 4.36 -0.36 -0.01", "O -0.07 4.41 -0.35", "Sc -1.19 -1.51 -4.00", "Sc -1.57 -4.00 -1.13", "Sc -4.06 -1.13 -1.50", "O -0.44 0.02 4.46"]}, "warnings_in_any_run_including_those_set_aside": {"cutoff_below_recommended": "The cutoff of 420 eV is below the recommended 500 eV.", "neb_end_point": "The last end point is at least 0.043 eV higher than another geometry on the same side of the energy maximum, so the barrier from this end point is underestimated.", "barrier_in_doubt": "The path is highest at an end point, so it has no barrier, to the accuracy of force_tolerance.", "lost_moment": "An atom or the cell lost its initial magnetic moment."}, "run_times": ["a first look at one charge, with several r²SCAN relaxations side by side, in our DFT code (81 atoms): 346 s on 16 vCPUs (AMD EPYC).", "a stretch of the search, which is many r²SCAN relaxations and elastic bands, in our DFT code, 4 runs (81 to 321 atoms): 367 to 6,190 s each on 16 vCPUs (AMD EPYC).", "r²SCAN single point, in our DFT code, 2 runs (81 atoms): 18 to 23 s each on 16 vCPUs (AMD EPYC).", "r²SCAN single point, at the higher cutoff and on the finer mesh, in our DFT code, 5 runs (321 atoms): 132 to 181 s each on 16 vCPUs (AMD EPYC).", "relaxations in r²SCAN and then in HSE06, in our DFT code, 3 runs (81 atoms): 55 to 97 s each on 16 vCPUs (AMD EPYC).", "elastic bands in r²SCAN and then in HSE06, with their ends' relaxations, in our DFT code, 2 runs (81 atoms): 338 to 594 s each on 16 vCPUs (AMD EPYC).", "HSE06 single point, in our DFT code (81 atoms): 47 s on 16 vCPUs (AMD EPYC).", "r²SCAN single points that test a closed shell against spin-polarised states, in our DFT code (321 atoms): 457 s on 16 vCPUs (AMD EPYC).", "r²SCAN and HSE06 single points that test a closed shell against spin-polarised states, in our DFT code, 2 runs (81 atoms): 190 to 308 s each on 16 vCPUs (AMD EPYC)."]}